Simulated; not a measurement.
{"formula": "YNi2Al", "space_group": "Pmmn", "property": "plasma frequency and Fermi velocity", "method": {"name": "r²SCAN", "program": "The DFT code and BoltzTraP2 26.3.1", "known_error": "In our tests on 28 metals, its plasma frequencies missed the measured ones by 13% in the median and were mostly too high, most of all in the magnets Fe and FeSn, at 1.7 and 2.6 times the measured."}, "notes": ["BoltzTraP2 interpolated the bands from 1728 irreducible k-points. The sums over the Fermi surface are at 300 K, without spin–orbit coupling. The plasma frequency is Drude's, unscreened. All electrons are taken to have one mean free path λ, which isn't calculated. Correlations that make electrons heavier are left out."], "caution": "The crystal's structure or ground state is in some doubt; see the notes after the results.", "structure": {"origin_choice": 2, "cell": {"a": 4.126, "b": 6.331, "c": 5.111}, "sites": [["Y", "2a", 0.25, 0.25, 0.1524], ["Ni", "4e", 0.25, 0.0521, 0.6369], ["Al", "2b", 0.25, 0.75, 0.3448]], "relaxed_in": "r²SCAN", "starting_structure": "a calculated one from the Alexandria database"}, "values": {"plasma_frequency_eV": 4.49, "rms_fermi_velocity_1e5_m_per_s": 4.54, "resistivity_times_mean_free_path_1e-16_ohm_m2": 12.1, "lowest_plasma_frequency_eV": 3.01, "highest_plasma_frequency_eV": 5.36, "resistivity_times_mean_free_path_along_best_axis_1e-16_ohm_m2": 9.3, "resistivity_times_mean_free_path_along_worst_axis_1e-16_ohm_m2": 24.0}, "ground_state": {"method": "r²SCAN", "program": "dft", "energy_above_hull_meV_per_atom": 37, "magnetic_order": "none"}, "notes_on_the_results": {"notes": ["The plasma frequency is 5.36 eV along b, 4.78 along a and 3.01 along c, with a root mean square of 4.49. On their own k-mesh, these sums have 0.63 states per eV and atom at the Fermi level.", "The resistivity times λ is 9.30 × 10⁻¹⁶ Ω m² along b, 10.0 along a and 24.0 along c, with a harmonic mean of 12.1.", "The remaining notes are on the crystal's structure and ground state.", "Another structure of this formula, one built by analogy with a form of YPd₂Al, in space group P6_3/mmc, lies 32 meV per atom below the crystal."]}, "run_times": {"this_property": ["r²SCAN single point with band energies (8 atoms, 336 k-points, bands at 105 k-points): 30 s on 4 vCPUs (Intel Xeon).", "r²SCAN single point with band energies, 7 runs (8 atoms, 336 k-points): from 6 s to 17 s (both of those: bands at 320 k-points) on 16 vCPUs, summing to 77 s.", "BoltzTraP2, band interpolation and Boltzmann transport, 4 runs (8 atoms): from 5 s (6 bands, 105 irreducible k-points) to 16 s (6 bands, 1,728 irreducible k-points) on 4 vCPUs (Intel Xeon), summing to 33 s.", "Together these used 25 vCPU-minutes."]}}